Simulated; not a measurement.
{"material": "GaSe-type AlS on PtS₂, antiparallel", "series": ["One layer on PtS₂, antiparallel, on a common lattice: the upper layer changes", "GaSe-type AlS on one layer, antiparallel, on a common lattice: the lower layer changes"], "method": "Plane-wave PAW DFT in VASP, with static nuclei and a dipole correction, for a free-standing stack. It's relaxed in r²SCAN+rVV10 at 400 eV and 12×12 k-points, and again in each of rev-vdW-DF2, optB86b-vdW and LDA, on that method's own lattice. The layers are strained to one lattice, at which their tensions cancel, so there is no moiré. HSE06-D3(BJ) gives single points on the r²SCAN+rVV10 structures, at 350 eV and 9×9 k-points. Levels are generalised Kohn–Sham ones, on the mesh and the lines of symmetry, or for HSE06 on its mesh and at the main method's edges and valleys. Spin–orbit coupling is left out unless it's named, and starts with spin were tried in r²SCAN+rVV10. Each layer's type of structure is assumed, and it may never have been made in that form. The whole upper layer is shifted along the cell's long diagonal, and at each shift only its mean place in the plane is held. Each stacking keeps its symmetry, which in the hollows is threefold. Barriers and stresses are read from a Fourier series through those energies and slopes. Real bilayers switch by moving their walls, so the barrier gives no coercive field. The FFT grids are set by hand, so that compared runs share them, and VASP warns wherever one is under its accurate size.", "definitions": "In the eclipsed stacking the facing anions lie over each other, and the hollow ones are a third and two thirds of the cell's long diagonal from it. A stacking's letters are its planes' sites from the bottom, with capitals for the anions and a space between layers. Two layers are parallel if the sites run the same way from the first plane of each to its second. The binding energy is against the layers alone on the same lattice, per area of one interface, and a spacing is between the facing planes of atoms. The potential's step is the electrostatic potential in the vacuum above less that below, and so is positive where the dipole points up. An electron's vacuum level is that much higher below than above. The polarisation is the dipole per area, which is ε₀ times the step. The moved electrons are those that cross the middle of a gap as the layers are put together.", "known_errors": ["Against measurements, r²SCAN+rVV10's mean absolute error, as a share of their mean, is 16% for the steps of BN's and four dichalcogenides' parallel stacks of 2 to 6 layers (chiefly Wang et al., arXiv:2108.07659, and Cao et al., arXiv:2407.20303; 14 values, mostly too low; 18% in changes between like cases, with 13 of 16 the right way; mark met); 2.8% for a BN bilayer's steps up to 1.7 GPa (arXiv:2609.30491; 5 values, mostly too high; 13% in changes between like cases, with 10 of 10 the right way; mark met); 6% for the splittings at K between the layers of WSe₂ (2 values; 36% in changes between like cases, with 1 of 1 the right way; mark met); 7% for bilayers' shear modes (10 values, mostly too low; 29% in changes between like cases, with 4 of 4 the right way; mark met); 6% for their breathing modes (7 values, mostly too low; 48% in changes between like cases, with 5 of 5 the right way; mark met); 51% for a shear wall's width in WS₂ (Weston et al., arXiv:1911.12664, who don't define it; 1 value, too high; mark missed); 0.3% for hexagonal layers' lattice constants, against their bulk crystals' (11 values, mostly too high; 2.2% in changes between like cases, with 53 of 53 the right way; mark met); 1.6% for the distances between layers' middles, against their bulk crystals' (13 values, mostly too high; 3.4% in changes between like cases, with 67 of 67 the right way; mark met). The marks are our own, and were set beforehand.", "Barriers and binding energies weren't checked against measurements. In an early sample of these bilayers, the bridge's energy differs from the RPA's by 6% (40 cases, and 30% at worst) in r²SCAN+rVV10, and by 77% (40 cases, mostly above, and 124% at worst) in HSE06-D3(BJ). Neither the RPA nor HSE06-D3(BJ) has its own spacings, on which that energy depends steeply.", "The LDA has no long-range dispersion. Its binding energies in an early sample of bilayers differ from r²SCAN+rVV10's by 34% (144 cases, mostly below, and 50% at worst).", "In an early sample, Quantum ESPRESSO differs from VASP by 7% (47 cases, mostly below, and at worst −9.9 against +1.9 mV) in the step, and 11% (56 cases, mostly below, and 18% at worst) in the bridge's energy. Each such percentage is the sum of the differences' sizes over the sum of the values'. A later case can differ by more than the sample's worst.", "A Janus layer's own step differs between the codes through Quantum ESPRESSO's potentials, which were made for PBE. In one MoSSe layer its step is 11% under VASP's with PseudoDojo's and 5% over with SG15's, while harder potentials move VASP's by under 2%.", "Band edges and gaps weren't checked against measurements. These methods' gaps, HSE06's included, are usually under a free layer's quasiparticle gap."], "layers_from_the_bottom": [{"layer": "PtS₂", "structure": "octahedral (T)", "r²SCAN+rVV10": {"own_lattice_constant_A": 3.527, "strain_percent": 0.41, "size_of_its_own_step_V": 0.0}}, {"layer": "GaSe-type AlS", "structure": "of GaSe's type", "r²SCAN+rVV10": {"own_lattice_constant_A": 3.557, "strain_percent": -0.42, "size_of_its_own_step_V": 0.0}}], "symmetry": "The two hollow stackings aren't related by symmetry, so they can differ in energy, and their dipoles needn't be opposite.", "lattice_constant_A": {"r²SCAN+rVV10": 3.542, "rev-vdW-DF2": 3.556, "optB86b-vdW": 3.553, "LDA": 3.516}, "binding_energy_in_the_lower_hollow_meV_per_A2": {"r²SCAN+rVV10": 16.54, "LDA": 10.4}, "stackings": {"first hollow": {"sites": "AbC AccA", "spacing_A": {"r²SCAN+rVV10": 3.112, "rev-vdW-DF2": 2.998, "optB86b-vdW": 3.012, "LDA": 2.857}, "potential's_step_mV": {"r²SCAN+rVV10": 212.1, "rev-vdW-DF2": 254.1, "optB86b-vdW": 240.0, "LDA": 300.4, "HSE06-D3(BJ)": 149.4}, "upward_force_left_on_the_upper_layer_eV_per_A_per_cell": {"HSE06-D3(BJ)": -0.091}, "electrons_moved_up_1e12_per_cm2": {"r²SCAN+rVV10": [-6.14]}, "shear_mode_of_rigid_layers_per_cm": {"r²SCAN+rVV10": 19.9, "rev-vdW-DF2": 21.6, "optB86b-vdW": 21.3, "LDA": 24.0}, "breathing_mode_of_rigid_layers_per_cm": {"r²SCAN+rVV10": 33.5, "rev-vdW-DF2": 35.0, "optB86b-vdW": 34.7, "LDA": 35.2}, "gap_eV": {"r²SCAN+rVV10": 1.713, "rev-vdW-DF2": 1.485, "rev-vdW-DF2 with spin–orbit coupling": 1.438, "optB86b-vdW": 1.511, "LDA": 1.464, "HSE06": 2.292}, "valence_and_conduction_edges_against_the_vacuum_above_eV": {"r²SCAN+rVV10": [-6.135, -4.422], "rev-vdW-DF2": [-6.018, -4.533], "rev-vdW-DF2 with spin–orbit coupling": [-5.969, -4.531], "optB86b-vdW": [-5.999, -4.488], "LDA": [-5.885, -4.421], "HSE06": [-6.507, -4.215]}, "their_places": {"r²SCAN+rVV10": ["0.27 of the way from Γ to K, with 57% and 43% on the layers from the bottom", "0.46 of the way from Γ to M, with 98% and 2% on the layers from the bottom"], "rev-vdW-DF2 with spin–orbit coupling": ["0.30 of the way from Γ to K, with 71% and 29% on the layers from the bottom", "0.46 of the way from Γ to M, with 97% and 3% on the layers from the bottom"], "HSE06": ["0.27 of the way from Γ to K, with 50% and 50% on the layers from the bottom", "0.46 of the way from Γ to M, with 98% and 2% on the layers from the bottom"]}}, "second hollow": {"sites": "AbC BaaB", "energy_over_the_first_hollow_meV_per_cell": {"r²SCAN+rVV10": 1.38, "optB86b-vdW": 3.51, "LDA": 5.59, "HSE06-D3(BJ)": 7.13}, "spacing_A": {"r²SCAN+rVV10": 3.149, "rev-vdW-DF2": 3.042, "optB86b-vdW": 3.052, "LDA": 2.926}, "potential's_step_mV": {"r²SCAN+rVV10": 141.3, "rev-vdW-DF2": 164.0, "optB86b-vdW": 155.2, "LDA": 176.5, "HSE06-D3(BJ)": 91.0}, "upward_force_left_on_the_upper_layer_eV_per_A_per_cell": {"HSE06-D3(BJ)": -0.089}, "electrons_moved_up_1e12_per_cm2": {"r²SCAN+rVV10": [-3.59]}, "shear_mode_of_rigid_layers_per_cm": {"r²SCAN+rVV10": 18.5, "rev-vdW-DF2": 19.6, "optB86b-vdW": 19.4, "LDA": 20.6}, "breathing_mode_of_rigid_layers_per_cm": {"r²SCAN+rVV10": 33.9, "rev-vdW-DF2": 36.0, "optB86b-vdW": 35.7, "LDA": 36.2}, "gap_eV": {"r²SCAN+rVV10": 1.694, "rev-vdW-DF2": 1.469, "rev-vdW-DF2 with spin–orbit coupling": 1.431, "optB86b-vdW": 1.496, "LDA": 1.451, "HSE06": 2.275}, "valence_and_conduction_edges_against_the_vacuum_above_eV": {"r²SCAN+rVV10": [-6.188, -4.494], "rev-vdW-DF2": [-6.096, -4.627], "rev-vdW-DF2 with spin–orbit coupling": [-6.052, -4.621], "optB86b-vdW": [-6.072, -4.575], "LDA": [-6.002, -4.551], "HSE06": [-6.55, -4.275]}, "their_places": {"r²SCAN+rVV10": ["0.27 of the way from Γ to K, with 52% and 48% on the layers from the bottom", "0.46 of the way from Γ to M, with 98% and 2% on the layers from the bottom"], "rev-vdW-DF2 with spin–orbit coupling": ["0.30 of the way from Γ to K, with 66% and 34% on the layers from the bottom", "0.46 of the way from Γ to M, with 98% and 2% on the layers from the bottom"], "HSE06": ["0.27 of the way from Γ to K, with 45% and 55% on the layers from the bottom", "0.46 of the way from Γ to M, with 98% and 2% on the layers from the bottom"]}}, "bridge": {"sites": "midway between the hollows", "energy_over_the_first_hollow_meV_per_cell": {"r²SCAN+rVV10": 15.95, "LDA": 20.65, "HSE06-D3(BJ)": 24.96}, "spacing_A": {"r²SCAN+rVV10": 3.231, "LDA": 3.048}, "potential's_step_mV": {"r²SCAN+rVV10": 154.6, "LDA": 203.8, "HSE06-D3(BJ)": 101.9}, "upward_force_left_on_the_upper_layer_eV_per_A_per_cell": {"HSE06-D3(BJ)": -0.081}}, "eclipsed": {"sites": "AbC CbbC", "energy_over_the_first_hollow_meV_per_cell": {"r²SCAN+rVV10": 70.95, "optB86b-vdW": 77.23, "LDA": 68.85, "HSE06-D3(BJ)": 113.44}, "spacing_A": {"r²SCAN+rVV10": 3.794, "rev-vdW-DF2": 3.689, "optB86b-vdW": 3.686, "LDA": 3.677}, "potential's_step_mV": {"r²SCAN+rVV10": 60.5, "rev-vdW-DF2": 83.7, "optB86b-vdW": 78.6, "LDA": 73.8, "HSE06-D3(BJ)": 35.2}, "upward_force_left_on_the_upper_layer_eV_per_A_per_cell": {"HSE06-D3(BJ)": -0.074}}}, "sliding_between_the_hollows": {"change_in_the_step_from_the_first_to_the_second_mV": {"r²SCAN+rVV10": -70.8, "rev-vdW-DF2": -90.1, "optB86b-vdW": -84.8, "LDA": -123.9, "HSE06-D3(BJ)": -58.4}, "half_the_change_in_polarisation_pC_per_m": {"r²SCAN+rVV10": 0.314, "rev-vdW-DF2": 0.399, "optB86b-vdW": 0.375, "LDA": 0.548, "HSE06-D3(BJ)": 0.258}, "methods_agree_on_that_change's_sign": "yes", "methods_agree_on_the_lower_hollow": "yes", "barrier_from_the_lower_hollow_meV_per_cell": {"r²SCAN+rVV10": 15.95, "LDA": 20.68}, "barrier_from_the_lower_hollow_meV_per_A2": {"r²SCAN+rVV10": 1.468, "LDA": 1.931}, "barrier_from_the_higher_hollow_meV_per_cell": {"r²SCAN+rVV10": 14.57, "LDA": 15.09}, "largest_shear_stress_out_of_the_lower_hollow_MPa": {"r²SCAN+rVV10": 359.0, "optB86b-vdW": 404.0, "LDA": 484.0}}, "r²SCAN+rVV10_along_the_long_diagonal": {"shift_from_the_eclipsed_stacking_A": [0.0, 1.022, 2.045, 2.556, 3.067, 3.579, 4.09, 5.112], "energy_meV_per_cell": [70.95, 45.49, 0.0, 8.86, 15.95, 9.56, 1.38, 45.44], "spacing_A": [3.794, 3.491, 3.112, 3.174, 3.231, 3.186, 3.149, 3.492], "potential's_step_mV": [60.5, 109.4, 212.1, 188.2, 154.6, 142.4, 141.3, 98.6]}, "r²SCAN+rVV10_structure_in_the_first_hollow": {"cell_A": [[3.0674, -1.771, 0.0], [3.0674, 1.771, 0.0], [0.0, 0.0, 25.0]], "fractional_positions": {"S": "0.0000 0.0000 0.2936; 0.6667 0.6667 0.3927; 0.0000 0.0000 0.5172; 0.0000 0.0000 0.7052", "Pt": "0.3333 0.3333 0.3433", "Al": "0.6667 0.6667 0.5594; 0.6667 0.6667 0.6630"}}, "run_times": ["r²SCAN+rVV10 relaxation in VASP, 15 runs (3 to 7 atoms): 49 to 489 s each on 8 vCPUs (AMD EPYC, Intel Xeon).", "r²SCAN+rVV10 relaxation in VASP, 5 runs (7 atoms): 218 to 516 s each on 16 vCPUs (AMD EPYC).", "r²SCAN+rVV10 single point and bands in VASP, 2 runs (7 atoms): 106 to 153 s each on 16 vCPUs (AMD EPYC).", "r²SCAN+rVV10 single points in VASP, 2 runs (7 atoms): 439 to 490 s each on 8 vCPUs (AMD EPYC).", "rev-vdW-DF2 relaxation in VASP, 18 runs (3 to 7 atoms): 28 to 301 s each on 8 vCPUs (AMD EPYC, Intel Xeon).", "rev-vdW-DF2 single point and bands in VASP, 2 runs (7 atoms): 85 to 102 s each on 8 vCPUs (AMD EPYC).", "rev-vdW-DF2 single point and bands with spin–orbit coupling in VASP, 2 runs (7 atoms): 540 to 709 s each on 16 vCPUs (AMD EPYC, Intel Xeon).", "rev-vdW-DF2 single points in VASP, 2 runs (7 atoms): 236 to 257 s each on 8 vCPUs (AMD EPYC).", "optB86b-vdW relaxation in VASP, 18 runs (3 to 7 atoms): 30 to 295 s each on 8 vCPUs (AMD EPYC, Intel Xeon).", "optB86b-vdW single point and bands in VASP, 2 runs (7 atoms): 171 to 200 s each on 8 vCPUs (AMD EPYC).", "optB86b-vdW single points in VASP, 2 runs (7 atoms): 169 to 189 s each on 8 vCPUs (AMD EPYC).", "LDA relaxation in VASP, 18 runs (3 to 7 atoms): 16 to 321 s each on 8 vCPUs (AMD EPYC, Intel Xeon).", "LDA single point and bands in VASP, 2 runs (7 atoms): 83 to 85 s each on 8 vCPUs (AMD EPYC).", "LDA single points in VASP, 2 runs (7 atoms): 214 to 383 s each on 8 vCPUs (AMD EPYC).", "HSE06-D3(BJ) single point in VASP, 4 runs (7 atoms): 617 to 1,153 s each on 32 vCPUs (AMD EPYC, Intel Xeon).", "r²SCAN+rVV10 single points with spin in VASP, 2 runs (7 atoms): 220 to 321 s each on 8 vCPUs (AMD EPYC, Intel Xeon).", "r²SCAN+rVV10 single points of the layers, together and alone, in VASP, 2 runs (7 atoms): 161 to 216 s each on 8 vCPUs (AMD EPYC).", "r²SCAN+rVV10 relaxation in VASP (7 atoms): 242 s on 32 vCPUs (AMD EPYC)."]}